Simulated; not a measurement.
{"formula": "C3H5F5O2S", "space_group": "P2_1/c", "property": "band gap", "method": {"name": "HSE06, without phonons or spin–orbit coupling, but for the values that name the coupling", "program": "dft", "known_error": "In our tests on crystals of molecules or rare-gas atoms, HSE06's gap was 2 to 4.6 eV narrower than our G₀W₀'s and 3.8 narrower than one measured band gap, though 0.3 above one edge of absorption."}, "notes": ["Coordinates of k are in the reciprocal axes of the conventional cell."], "structure": {"cell": {"a": 5.507, "b": 12.293, "c": 9.683, "beta": 113.55}, "sites": [["C", "4e", 0.1386, 0.0656, 0.3691], ["C", "4e", 0.175, 0.2348, 0.2287], ["C", "4e", 0.2337, 0.1147, 0.2576], ["H", "4e", -0.0161, 0.2432, 0.729], ["H", "4e", 0.1278, 0.0719, 0.1511], ["H", "4e", 0.1826, 0.2408, 0.6227], ["H", "4e", 0.1335, 0.5643, 0.9734], ["H", "4e", 0.4421, 0.095, 0.2888], ["O", "4e", 0.0052, 0.6149, 0.0826], ["O", "4e", 0.2156, 0.5351, 0.9046], ["S", "4e", 0.4154, 0.1751, 0.8664], ["F", "4e", 0.2034, 0.1286, 0.928], ["F", "4e", 0.3424, 0.0767, 0.747], ["F", "4e", 0.3706, 0.5952, 0.5156], ["F", "4e", 0.3549, 0.7135, 0.6841], ["F", "4e", 0.4928, 0.7353, 0.001]], "relaxed_in": "r²SCAN+rVV10", "starting_structure": "a measured one from the Crystallography Open Database"}, "values": {"band_gap_eV": 6.43, "gap_type": "indirect, but nearly direct", "valence_top_at": "zone-boundary point k = (0.5, 0, 0)", "conduction_bottom_at": "Γ", "least_direct_gap_eV": 6.44, "least_direct_gap_at": "Γ", "band_gap_with_spin_orbit_eV": 6.43}, "ground_state": {"method": "r²SCAN+rVV10", "program": "dft", "energy_above_hull_meV_per_atom": 250, "band_gap_eV": 5.05, "magnetic_order": "none"}, "notes_on_the_results": {"notes": ["Spin–orbit coupling doesn't change the gap in r²SCAN on this structure, and so is taken not to change HSE06's.", "The remaining notes are on the crystal's structure and ground state.", "Its volume ends 12% smaller than in the measured structure from which it began. The calculation leaves out thermal and zero-point expansion."]}, "run_times": {"this_property": ["HSE06 single point with band energies (64 atoms, 12 k-points, bands at 6 k-points): 47 s on 32 vCPUs (Intel Xeon).", "r²SCAN single point, 2 runs (64 atoms): 19 s (20 k-points) and 28 s (72 k-points) on 16 vCPUs (Intel Xeon).", "r²SCAN single point with band energies, 2 runs (64 atoms, 20 k-points): 16 s (bands at 20 k-points) and 56 s (bands at 72 k-points) on 16 vCPUs (Intel Xeon).", "r²SCAN+SOC single point with band energies (64 atoms, 20 k-points, with a search for the band edges over many further k-points): 67 s on 16 vCPUs (Intel Xeon).", "Together these used 75 vCPU-minutes.", "Of these, the runs added for a study of the band edges with spin–orbit coupling (methods run: r²SCAN, r²SCAN+SOC) used 50 vCPU-minutes.", "A calculation may also rest on runs that weren't added for it."]}}